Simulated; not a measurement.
{"formula": "TmMoO4F", "space_group": "C2/m", "property": "point defect", "of": {"defect": "N on O's site", "site": ["O", "8j", 0.2094, 0.3082, 0.158]}, "method": {"name": "HSE06 supercell at one k-point, with the atoms held where r²SCAN left them after a search in PBEsol, and corrected for its size", "program": "VASP 6.6.1, with our DFT code for the band gap and the permittivities, and pydefect 0.10.1 for the correction"}, "notes": ["The remaining notes are on the crystal's structure and ground state.", "Tm is calculated as trivalent, with its 4f electrons held in the core, so their moment and levels are left out. Its PAW file is pslibrary's, regenerated with an added f projector that was set by agreement with VASP.", "Tm's empty 4f level may really lie below the conduction band, and narrow the gap.", "The gap in r²SCAN is usually too narrow, unless a real 4f level lies inside it."], "caution": "Some of these results are doubtful; see the notes after them.", "values": {"stable_charges": null, "transition_levels": null}, "structure": {"cell": {"a": 9.344, "b": 7.185, "c": 6.868, "beta": 108.5}, "sites": [["Tm", "4i", 0.2017, 0, 0.1052], ["Mo", "4i", 0.3475, 0, 0.7195], ["O", "4i", 0.2605, 0, 0.4548], ["O", "4i", 0.4563, 0, 0.2215], ["O", "8j", 0.2094, 0.3082, 0.158], ["F", "4i", 0.0128, 0, 0.8287]], "relaxed_in": "r²SCAN", "starting_structure": "a calculated one from the Open Quantum Materials Database"}, "ground_state": {"method": "r²SCAN", "program": "our DFT code", "energy_above_hull_meV_per_atom": 28, "magnetic_order_without_4f_moments": "none"}, "notes_on_the_results": {"notes": ["Charges from +3 to −1 were calculated, in a supercell of 56 atoms whose images lie 9.7 Å apart. There, at one mean-value k-point, away from Γ, VASP relaxed 18 defect structures with PBEsol, and then, with r²SCAN, the best at each charge that the defect held. A relaxation stops, often at its first step in the second functional, once it is predicted to gain under 4 meV more in the first or 8 meV in the second, and that gain is counted. One that runs out of steps may have up to 50 meV left. The size correction (after Kumagai and Oba) uses a static permittivity of 7.5 to 9.8 by axis. Of three sites it is on the one that is lowest at a charge of −1, by 0.20 and 0.31 eV in PBEsol. Its other charges were started only there, and on another site its levels may differ.", "VASP then ran HSE06 on five of the defect's structures and on the perfect cell, with the atoms held. Those are the states that were stable in r²SCAN or might become so, and the hybrid hasn't tested any other charge. The valence-band top is the perfect cell's highest level, moved by r²SCAN's step from its k-point to the true top, and the gap of 5.2 eV is HSE06's by our DFT code. The 4f electrons of Tm are held in the core, so any band edge, level or trapping that they would bring is left out.", "Its levels in HSE06 aren't settled, since not every run finished soundly.", "Counting from the valence-band top, the study from r²SCAN's energies, in the same gap, has (+2/+1) at 1.04 eV; (+1/0) at 1.81 eV; (0/−1) at 2.49 eV.", "These further numbers aren't settled. By HSE06's own states, at +2, +1, 0 and −1, (+2/+1) lies 1.11 eV above the valence-band top, (+1/0) lies 1.97 eV above the valence-band top and (0/−1) lies 2.46 eV above the valence-band top.", "The remaining notes are on the crystal's structure and ground state.", "The crystal lies 28 meV per atom above another structure of this formula, one from the Materials Project in space group P2_1/c."], "on_the_method": {"known_error": "Only two deep acceptors' levels were checked, which were 0.06 and 0.13 eV deeper than measured."}}, "run_times": {"this_property": ["Our DFT code, r²SCAN single point (14 atoms, 48 k-points): 11 s on 4 vCPUs (Intel Xeon).", "Our DFT code, HSE06 single point with band energies (14 atoms, 30 k-points, bands at 3 k-points): 58 s on 16 vCPUs (Intel Xeon).", "Our DFT code, r²SCAN single point with band energies (14 atoms, 105 k-points, bands at 4 k-points): 32 s on 4 vCPUs (Intel Xeon).", "Our DFT code, r²SCAN DFPT Γ-point phonons, permittivity and Born charges with their ground state (14 atoms, 48 k-points): 4.7 min on 16 vCPUs (AMD EPYC).", "pydefect, finite-size charge corrections, 22 runs: 2 to 4 s each on 4 vCPUs, summing to 57 s.", "Its runs, timed or not, include those on the perfect crystal, and the semilocal search for the defect's structures."]}}